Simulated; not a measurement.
{"formula": "Y2Ti2O7", "space_group": "Fd-3m", "property": "an insulator's gap by GW with its levels iterated, and r²SCAN's screening held", "method": {"name": "evGW₀, starting from the crystal as relaxed in r²SCAN", "program": "VASP 6.6.1; our DFT code", "as_run": ["evGW₀, by VASP on top of our DFT code's G₀W₀, on the structure that r²SCAN relaxed in our DFT code, without spin–orbit coupling or phonons. The levels in G are iterated, while the orbitals and the screening stay r²SCAN's."], "by_quantity": ["band gap, least direct gap: evGW₀"], "in_general": "The quasiparticle levels are put back into the Green's function until they reproduce themselves, while the orbitals and the screening stay r²SCAN's. That suits s and p semiconductors, and fails where r²SCAN's bands are poor. Spin–orbit coupling and phonons are left out. On nine simple solids it missed measured gaps, with phonons' effect removed, by 0.1 eV on average and 0.4 at worst. Those tests extrapolated the basis, where this calculation takes our DFT code's correction for it, and their errors needn't hold where compact d or f levels form a band edge. Our DFT code calculates the first step and VASP the further cycles. Our own scripts extrapolate the first step in k-points, apply our DFT code's correction for the incomplete basis, add the cycles' change, and interpolate onto denser bands."}, "notes": ["evGW₀, by VASP on top of our DFT code's G₀W₀, on the structure that r²SCAN relaxed in our DFT code, without spin–orbit coupling or phonons. The levels in G are iterated, while the orbitals and the screening stay r²SCAN's."], "caution": "Some of these results are doubtful; see the notes after them.", "values": {"band_gap_by_evGW₀_in_eV": 5.05, "least_direct_gap_by_evGW₀_in_eV": 5.08}, "structure": {"origin_choice": 2, "cell": {"a": 10.095}, "sites": [["Y", "16c", 0, 0, 0], ["Ti", "16d", 0.5, 0.5, 0.5], ["O", "8a", 0.125, 0.125, 0.125], ["O", "48f", 0.4204, 0.125, 0.125]], "relaxed_in": "r²SCAN", "starting_structure": "a measured one from the Crystallography Open Database"}, "notes_on_the_results": {"notes": ["Band gap by evGW₀: 5.05 eV, indirect, from X to Γ. The least direct gap is 5.08 eV, at Γ. Other k-points, in another valley or along a flat band, lie so near an edge in energy that whether the gap is direct is too close to tell.", "Between the two edge states r²SCAN gives a gap of 3.28 eV, one step of GW from it gives 4.59 and evGW₀ gives 5.05.", "One step keeps only the share Z of the correction, 0.74 at the top and 0.74 at the bottom.", "Convergence: the first step is our DFT code's, extrapolated in its k-mesh, and with that program's own correction for its incomplete basis, which VASP's cycles lack. What the cycles add to it is VASP's, on 8 k-points with the screening cut off at 100 eV. The numerical error is about ±0.26 eV, its largest part from the first step. That error's share from the basis isn't measured for this crystal, but is taken as 40% of G₀W₀'s correction for it, and at least 0.25 eV, with more for the cycles.", "The compact d levels of Ti converge very slowly with the basis in GW, so where they form a band edge, the gap rests on our DFT code's correction for that basis, and may be off by a few tenths of an eV. But its accuracy isn't established for Ti, where the error may be larger."], "on_the_method": {"caveats": ["The compact d levels of Ti converge very slowly with the basis in GW, so where they form a band edge, the gap rests on our DFT code's correction for that basis, and may be off by a few tenths of an eV. But its accuracy isn't established for Ti, where the error may be larger.", "The numerical error is about ±0.26 eV, its largest part from the first step. That error's share from the basis isn't measured for this crystal, but is taken as 40% of G₀W₀'s correction for it, and at least 0.25 eV, with more for the cycles."], "uncertainty_of_the_calculation": {"band gap": "0.26 eV"}}}, "run_times": {"this_calculation": ["Our DFT code, G₀W₀@r²SCAN quasiparticle energies with their ground state, 2 runs (22 atoms, 672 bands, 100 eV screening cutoff): 2.9 min (2×2×2 k-mesh) and 7.1 min (3×3×3 k-mesh) on 4 vCPUs (AMD EPYC).", "Our DFT code, G₀W₀@r²SCAN quasiparticle energies without the basis correction, with their ground state (22 atoms, 3×3×3 k-mesh, 672 bands, 100 eV screening cutoff): 80 s on 4 vCPUs (Intel Xeon).", "Our DFT code, G₀W₀@r²SCAN quasiparticle energies with the basis correction, with their ground state (22 atoms, 3×3×3 k-mesh, 502 bands, 100 eV screening cutoff): 97 s on 4 vCPUs (Intel Xeon).", "Our DFT code, r²SCAN single point with band energies (22 atoms, 4×4×4 k-mesh, bands at 3 k-points): 8 s on 4 vCPUs (AMD EPYC)."]}}